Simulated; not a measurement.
{"fragment": "HfCp(NH)", "formula": "HfC5H6N", "abbreviations": {"Cp": "cyclopentadienyl, C5H5"}, "face": "HfN(100)", "about": "Part of a network of reactions for the thermal atomic layer deposition of HfN on itself. The slab was cut from the crystal at rev-vdW-DF2's lattice (a = 4.529 Å), and is 6.9 Å thick, with its lowest 50% of atoms held and Hf and N outermost. In rev-vdW-DF2 it had the lowest surface energy of 6 endings with the film's own formula, of 6 low-index faces that aren't polar, each in its smallest cell. In rev-vdW-DF2's tests of this slab with Cl, CO and an adatom, a finer k-mesh than the energies' moved an energy of adsorption by up to 0.02 eV (1.1%), a wider cell (where the site was the same) by 0.01 eV (0.6%), and more held layers by 0.07 eV (3.0%), where the percentages are of those energies' mean size. Its low work function can bring the program's warning of density in the vacuum, but 7.5 Å more vacuum moved the energies of NH₃, NH₂ and Br by at most 0.001 eV (0.1% of their binding). Vibrations are taken on a rigid slab, so by the reduced mass the stretch of a bond to one of its N, other than H's, can be a quarter or more too low.", "method": "Plane-wave PAW DFT. rev-vdW-DF2 made the structures and vibrations, from starts that learned potentials proposed, and r²SCAN+rVV10, optB88-vdW and RPBE are single points on those structures. optB88-vdW is close kin to rev-vdW-DF2, so their agreement shows little, and RPBE has no dispersion, so it binds large fragments too weakly. A star marks what is adsorbed. Each fragment is alone in its cell on a clean face, where a film that grows is crowded and rough. Energies are electronic, with no zero-point energy unless they say so. The slab is Hf40N40, with its lowest 40 atoms held, in a cell of 1.03 nm² by 25 Å, with a dipole correction. Its k-mesh is 2×2 shifted for structures and 3×3 for energies, which are extrapolated from a Gaussian smearing of 0.2 eV. Each energy had a search for lower electronic states. rev-vdW-DF2's also tested for a magnet, and the other methods have spin only where it found one. Free molecules and solids were relaxed in rev-vdW-DF2 too, in cells and meshes of their own, and each method has one cutoff for them and the slab. Atoms count as bonded within 1.22 times the sum of their covalent radii plus 0.1 Å, and hollows of different stacking aren't told apart. Wavenumbers are with the slab held still, so by the reduced mass the stretch of a bond to one of its atoms is too low, by up to about half where that atom is much the lighter.", "search": "The learned potential PET-MAD relaxed 112 starts, which were made by docking it at random sites. It then tried 96 changes to the lowest. Another learned potential relaxed 144 more starts. DFT relaxed 3 of the proposed structures.", "known_errors": ["Against 9 binding energies of H, O and small molecules on Ru, Rh and Ir, derived from measurements, the mean absolute error was 0.33 eV (29% of the mean size) in rev-vdW-DF2, 0.49 (43%) in r²SCAN+rVV10, 0.33 (29%) in optB88-vdW and 0.29 (25%) in RPBE. In rev-vdW-DF2, all of them were too strong. RPBE's error is mostly that of NH₃ and two alkanes, which it binds too weakly or not at all. In rev-vdW-DF2, 7 differences between them of over 0.2 eV (0.61 on average) were 25% off, and 100% had the right sign. So rev-vdW-DF2 missed our pass mark (0.2 eV and 25%, with differences under 50% off and 85% right in sign). Trends between faces are barely tested. No measured case had a halogen, a precursor or a large ligand, or was on Mo or a compound.", "In all 26 whole reactions that were checked against tabulated enthalpies (of metal halides, carbonyls and RuO₄), all four methods put the way from the gaseous precursor to the film too far uphill, by a mean 1.6 to 1.9 eV a molecule (47% to 57% of the mean size). Their spread doesn't show this error, and how it's shared among the steps is unknown.", "A random 75 early fragments were searched again, about three times as hard and from another seed. In rev-vdW-DF2 that found a state over 0.1 eV lower (3% of a mean formation energy) in 6 of them, by at most 0.8 eV. The larger ones among them had had about 50 to 65 starts on PET-MAD, where later ones have 112."], "first_starts_that_became_something_else_on_PET-MAD": {"HfH(cyclo[CCHCHCHCH])(NH)*": 1}, "formation_energy_eV": {"reaction": "Hf(solid) + 5 CH4(g) + NH3(g) → HfCp(NH)* + 8.5 H2(g)", "rev-vdW-DF2": 3.02, "r²SCAN+rVV10": 3.31, "optB88-vdW": 2.72, "RPBE": 4.8, "range": "2.08 eV, 60% of their mean size (0.59 eV without RPBE)", "signs": "agree"}, "in_rev-vdW-DF2": {"bonded": "Hf to 4 Hf and 1 N; C to 1 Hf; N to 1 Hf", "bonds_to_the_slab_Å": {"Hf1–N(s)": [2.11], "Hf1–Hf(s)": [3.07, 3.17, 3.18, 3.18], "C8–Hf(s)": [2.86], "N12–Hf(s)": [2.11]}, "own_bonds_Å": {"Hf1–C2": 2.55, "Hf1–C4": 2.55, "C2–C4": 1.42, "Hf1–C6": 2.54, "C4–C6": 1.42, "Hf1–C8": 2.53, "C6–C8": 1.43, "Hf1–C10": 2.54, "C2–C10": 1.42, "C8–C10": 1.43, "Hf1–N12": 2.0}, "bader_charge_e": -0.42, "bader_charges_e": {"Hf1": 1.41, "C2": -0.15, "C4": -0.15, "C6": -0.15, "C8": -0.28, "C10": -0.15, "N12": -1.47}, "work_function_eV": {"clean": 2.87, "with_it": 3.2}, "d_band_centre_of_the_bonded_atoms_when_clean_eV": 1.44, "largest_move_of_a_slab_atom_Å": 0.25, "wavenumbers_cm-1": "45 69 71 85 95 139 161 236 253 285 403 437 573 592 594 620 733 748 763 814 824 856 857 982 984 1035 1049 1101 1231 1335 1349 1404 1414 2992 3124 3135 3147 3151 3444", "structure_Å": "Hf1 0.00 0.00 2.10; C2 -0.50 1.07 4.35; H3 0.35 1.37 4.97; C4 -1.14 -0.19 4.36; H5 -0.88 -1.04 4.99; C6 -2.17 -0.18 3.39; H7 -2.87 -0.99 3.18; C8 -2.17 1.11 2.77; H9 -2.99 1.52 2.16; C10 -1.13 1.88 3.37; H11 -0.89 2.92 3.14; N12 1.79 -0.90 2.19; H13 2.43 -1.22 2.91; Hf(s) 2.08 -1.05 0.10; Hf(s) -1.06 -2.10 -0.05; Hf(s) 1.04 2.10 -0.05; Hf(s) -2.08 1.03 -0.08; N(s) 0.02 -0.01 -0.02"}, "run_times": ["a search for a fragment's poses with the learned potential PET-MAD (93 atoms): 1,112 s on 16 vCPUs (Intel Xeon).", "relaxations with a learned potential, and not DFT (93 atoms): 24 s on one shared H100.", "rev-vdW-DF2 relaxation of a slab, 4 runs (80 to 93 atoms): 41 to 656 s each on 16 vCPUs (AMD EPYC, Intel Xeon).", "rev-vdW-DF2 single point on a slab, with a search for lower electronic states, 3 runs (80 to 93 atoms): 50 to 641 s each on 16 vCPUs (AMD EPYC, Intel Xeon).", "r²SCAN+rVV10 single point on a slab, with a search for lower electronic states, 2 runs (80 to 93 atoms): 185 to 282 s each on 16 vCPUs (AMD EPYC).", "optB88-vdW single point on a slab, with a search for lower electronic states, 2 runs (80 to 93 atoms): 68 to 121 s each on 16 vCPUs (AMD EPYC).", "RPBE single point on a slab, with a search for lower electronic states, 2 runs (80 to 93 atoms): 60 to 77 s each on 16 vCPUs (AMD EPYC, Intel Xeon).", "rev-vdW-DF2 force constants of an adsorbate by finite differences in the DFT code, 3 runs (93 atoms): 806 to 1,415 s each on 16 vCPUs (AMD EPYC, Intel Xeon)."]}